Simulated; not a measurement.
{"formula": "HfZr2Ni4Sb4", "space_group": "I-42m", "property": "infrared spectrum", "method": {"name": "r²SCAN, from the harmonic vibrations at Γ and the Born charges", "program": "dft", "known_error": "In our tests of r²SCAN on 200 measured infrared and Raman lines of 41 crystals, half of the frequencies were within 1.6% and nine in ten within 7%, soft ones worst, but no intensity was compared with a measurement."}, "notes": ["By symmetry, the optical modes are 3A1 + 2B1, seen in Raman spectra alone; 5B2 + 9E, seen in both Raman and infrared spectra; and 2A2, seen in neither.", "Only a few kinds of bond are examined in naming a mode's motion, so it may also stretch others.", "The lines are at their harmonic, transverse frequencies. Stability away from Γ wasn't calculated. Intensities are areas, averaged over directions and for a mole of the formula as it's written. A relative one has the largest as 100, and is null where symmetry forbids the line. Brackets give the direction of the field that is absorbed. Only the main shares of the kinetic energy are given.", "The values leave out spin–orbit coupling."], "caution": "Some of these results are doubtful; see the notes after them.", "values": {"infrared_active_lines": 14, "strongest_line_cm-1": 235, "its_intensity_km_per_mol": 863, "total_intensity_km_per_mol": 2495, "highest_polar_longitudinal_frequency_cm-1": 255, "lines": [{"frequency_cm-1": 98, "symmetry": "E (⊥ c)", "relative_intensity": 0, "raman_active": true, "kinetic_energy": "Sb 74%, Hf 18%"}, {"frequency_cm-1": 105, "symmetry": "B2 (∥ c)", "relative_intensity": 0, "raman_active": true, "kinetic_energy": "Sb 47%, Hf 31%, Zr 21%"}, {"frequency_cm-1": 113, "symmetry": "E (⊥ c)", "relative_intensity": 0, "raman_active": true, "kinetic_energy": "Sb 59%, Hf 23%"}, {"frequency_cm-1": 118, "symmetry": "A1", "relative_intensity": null, "raman_active": true, "kinetic_energy": "Sb 92%"}, {"frequency_cm-1": 121, "symmetry": "E (⊥ c)", "relative_intensity": 2, "raman_active": true, "kinetic_energy": "Sb 56%, Zr 36%"}, {"frequency_cm-1": 149, "symmetry": "B2 (∥ c)", "relative_intensity": 0, "raman_active": true, "kinetic_energy": "Sb 47%, Hf 46%"}, {"frequency_cm-1": 160, "symmetry": "A2", "relative_intensity": null, "raman_active": false, "kinetic_energy": "Sb 80%, Ni 20%"}, {"frequency_cm-1": 161, "symmetry": "E (⊥ c)", "relative_intensity": 8, "raman_active": true, "kinetic_energy": "Ni 45%, Sb 39%"}, {"frequency_cm-1": 174, "symmetry": "E (⊥ c)", "relative_intensity": 0, "raman_active": true, "kinetic_energy": "Ni 70%, Zr 19%", "motion": "stretches Ni–Sb"}, {"frequency_cm-1": 178, "symmetry": "B1", "relative_intensity": null, "raman_active": true, "kinetic_energy": "Ni 59%, Zr 41%"}, {"frequency_cm-1": 199, "symmetry": "E (⊥ c)", "relative_intensity": 3, "raman_active": true, "kinetic_energy": "Sb 48%, Ni 29%", "motion": "stretches Ni–Sb"}, {"frequency_cm-1": 207, "symmetry": "B2 (∥ c)", "relative_intensity": 2, "raman_active": true, "kinetic_energy": "Ni 78%, Sb 18%", "motion": "stretches Ni–Sb"}, {"frequency_cm-1": 212, "symmetry": "A1", "relative_intensity": null, "raman_active": true, "kinetic_energy": "Ni 95%", "motion": "stretches Ni–Sb"}, {"frequency_cm-1": 213, "symmetry": "B1", "relative_intensity": null, "raman_active": true, "kinetic_energy": "Zr 59%, Ni 41%"}, {"frequency_cm-1": 221, "symmetry": "B2 (∥ c)", "relative_intensity": 50, "raman_active": true, "kinetic_energy": "Ni 72%, Sb 21%", "motion": "stretches Ni–Sb"}, {"frequency_cm-1": 223, "symmetry": "A2", "relative_intensity": null, "raman_active": false, "kinetic_energy": "Ni 80%, Sb 20%", "motion": "stretches Ni–Sb"}, {"frequency_cm-1": 224, "symmetry": "E (⊥ c)", "relative_intensity": 80, "raman_active": true, "kinetic_energy": "Ni 65%, Sb 22%", "motion": "stretches Ni–Sb"}, {"frequency_cm-1": 228, "symmetry": "A1", "relative_intensity": null, "raman_active": true, "kinetic_energy": "Ni 96%", "motion": "stretches Ni–Sb"}, {"frequency_cm-1": 235, "symmetry": "E (⊥ c)", "relative_intensity": 100, "raman_active": true, "kinetic_energy": "Zr 46%, Ni 41%"}, {"frequency_cm-1": 239, "symmetry": "B2 (∥ c)", "relative_intensity": 44, "raman_active": true, "kinetic_energy": "Zr 56%, Ni 23%, Sb 22%"}, {"frequency_cm-1": 246, "symmetry": "E (⊥ c)", "relative_intensity": 0, "raman_active": true, "kinetic_energy": "Zr 44%, Sb 34%, Ni 22%"}]}, "structure": {"cell": {"a": 6.059, "c": 11.991}, "sites": [["Hf", "2a", 0, 0, 0], ["Zr", "4d", 0, 0.5, 0.25], ["Ni", "8i", 0.239, 0.239, 0.1283], ["Sb", "4c", 0, 0.5, 0], ["Sb", "4e", 0, 0, 0.2624]], "relaxed_in": "r²SCAN", "starting_structure": "a calculated one from the Open Quantum Materials Database"}, "ground_state": {"method": "r²SCAN", "program": "dft", "energy_above_hull_meV_per_atom": 1, "magnetic_order": "none"}, "notes_on_the_results": {"notes": ["The second strongest line, at 224 cm⁻¹, is 80% as strong as the strongest, so a small error could make them change places.", "The Born charges, as means over directions and each element's atoms, are 2.84 for Hf, 2.50 for Zr, −3.00 for Ni and 1.04 for Sb. A line's dipole needn't follow from the mean Born charges, since their principal values run from 0.55 to 1.36 for Sb.", "The remaining notes are on the crystal's structure and ground state.", "Without spin–orbit coupling, a narrow gap in r²SCAN of a compound of Sb, Te, Hg or Tl can be too wide as well as too narrow."]}, "run_times": {"this_property": ["r²SCAN DFPT Γ-point phonons, permittivity and Born charges with their ground state (11 atoms, 5×5×5 k-mesh, further k-points of its own for the field's response): 93 s on 16 vCPUs (Intel Xeon)."]}}